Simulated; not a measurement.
{"formula": "Ba4Sn2O", "space_group": "P2_1/m", "property": "surface energy and work function", "of": {"face": "(0 0 1)", "termination": "Ba, with Ba at 0.53 Å and SnO at 1.59 Å beneath it as cut"}, "method": {"name": "r²SCAN on a slab", "program": "dft", "known_error": "In our r²SCAN tests, work functions were 0.2 eV too low on average and up to 0.7 (37 faces of 16 crystals), and five elements' mean surface energies within 21% of measurement; compounds' are untested."}, "notes": ["The surface stress is rough: in our test on one face of a metal, it went from 0.8 to 1.9 N/m with the mesh and the thickness.", "The cut breaks 12.5 Ba–Sn (3.53 to 3.90 Å) bonds per nm², for the two new faces together.", "The slab is bare and stoichiometric. A learned potential (PET-OMat) chose its cut and starting positions, from which r²SCAN relaxed it. A reconstruction may have been missed, and no other thickness was tried.", "The values leave out spin–orbit coupling."], "caution": "The crystal's structure or ground state is in some doubt; see the notes after the results.", "structure": {"cell": {"a": 8.376, "b": 7.612, "c": 8.923, "beta": 104.19}, "sites": [["Ba", "2e", 0.076, 0.25, 0.377], ["Ba", "2e", 0.5858, 0.25, 0.4387], ["Ba", "4f", 0.2723, 0.0026, 0.0656], ["Sn", "2e", 0.3591, 0.25, 0.7425], ["Sn", "2e", 0.9981, 0.25, 0.7585], ["O", "2e", 0.3152, 0.25, 0.2511]], "relaxed_in": "r²SCAN", "starting_structure": "a calculated one from the Alexandria database", "slab": {"atoms": 28, "thickness_A": 17.3, "surface_cell": {"a": 7.61, "b": 8.38, "gamma": 90.0}}}, "values": {"surface_energy_J_per_m2": 0.64, "work_function_eV": 2.06, "tensile_surface_stress_averaged_over_directions_N_per_m": 0.4, "outer_atoms_move_out_from_slab_middle_A": {"Ba": -0.14}}, "ground_state": {"method": "r²SCAN", "program": "dft", "energy_above_hull_meV_per_atom": 90, "magnetic_order": "none"}, "notes_on_the_results": {"notes": ["Another cut of this face gives 0.62 J/m².", "The remaining notes are on the crystal's structure and ground state.", "The ground state's bands, in r²SCAN, touch or overlap only slightly, and that functional can close a real gap."]}, "run_times": {"this_property": ["The learned potential PET-OMat, first guess at the structure, which DFT may not use (14 atoms): 10 s on 4 vCPUs (AMD EPYC).", "The learned potential PET-OMat, screening and relaxations of candidate slabs, 3 runs (at most 112 atoms): from 63 s (1 face) to 6.9 min (13 faces) on 16 vCPUs (AMD EPYC), summing to 10 min.", "r²SCAN relaxation in a fixed cell (28 atoms, 20 k-points, cell with vacuum, 6 steps): 68 s on 16 vCPUs (AMD EPYC).", "r²SCAN relaxation in a fixed cell (28 atoms, 25 k-points, cell with vacuum, 7 steps): 5 s on one H100 GPU.", "r²SCAN single point, 3 runs: from 1.9 min (14 atoms, 420 k-points) to 2.7 min (28 atoms, 35 k-points, cell with vacuum) on 4 vCPUs, summing to 6.8 min.", "r²SCAN single point (28 atoms, 49 k-points, cell with vacuum): 66 s on 16 vCPUs (AMD EPYC).", "r²SCAN relaxation in a fixed cell, 2 runs (28 atoms, 25 k-points, cell with vacuum): 34 s (5 steps) and 47 s (6 steps) on 16 vCPUs (AMD EPYC).", "r²SCAN single point, 3 runs: from 36 s (28 atoms, 56 k-points, cell with vacuum) to 39 s (14 atoms, 448 k-points) on 16 vCPUs (AMD EPYC), summing to 1.9 min.", "Together these used 4.6 vCPU-hours and 5 s of an H100.", "These runs were for 4 cuts of its faces together."]}}